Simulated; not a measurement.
{"formula": "Ca4BiNTe", "space_group": "Cmcm", "property": "lattice thermal conductivity", "of": {"temperature_K": 600}, "method": {"name": "the phonons' Boltzmann equation with three-phonon, four-phonon and isotope scattering, and wave-like tunnelling between branches, on forces from r²SCAN+rVV10", "program": "The DFT code, phono3py 4.13 and FourPhonon 1.3, with our own scripts for the force constants", "known_error": "In our test of r²SCAN near 300 K on 7 crystals with such strongly damped phonons, it was typically a factor of 1.4 from the measured value, and mostly too low."}, "notes": ["The crystal is taken as perfectly ordered, and any mixing of its elements on one kind of site, as in a solid solution, would usually lower the conductivity, and greatly if their masses differ widely.", "The conductivity is a mean over directions, for the perfect lattice as it is at 0 K, whether or not that survives to this temperature.", "The force constants were fitted to the forces in 100 randomly displaced supercells, with Born charges found by perturbation theory with r²SCAN.", "The strongest bonds set the cubic forces' share, which says little of a loosely held atom.", "The carriers' medians are weighted by the heat that each mode carries, and that of the free path needn't be the product of the other two. These medians follow whichever modes still carry the heat, so more scattering can raise them.", "Branches are counted from the lowest at each wavevector.", "The phonons' mesh has 486 wavevectors, and a listed mode's share of the heat is that of all its equivalent wavevectors together. The modes nearest Γ also stand for the longer waves that the mesh misses, so their shares, and those of the lowest frequencies, depend on the mesh.", "Tunnelling between branches is in the conductivity, and is left out of the shares of the heat and of the medians.", "An element's sites are numbered in the order in which the structure lists them.", "Wavevectors q are in the reciprocal axes of the conventional cell. After ≡ comes the shortest equivalent one.", "The vibrations are calculated without spin–orbit coupling, which can shift them with such heavy atoms.", "The remaining notes are on the crystal's structure and ground state.", "Without spin–orbit coupling, the gap in r²SCAN+rVV10 of a compound of Pb, Bi or Po can be far wider than the real one, as it is in PbTe and Bi₂Te₃.", "With spin–orbit coupling a gap in r²SCAN+rVV10 is usually too narrow, so it needn't be nearer the real one than the gap without."], "caution": "Some of these results are doubtful; see the notes after them.", "structure": {"cell": {"a": 6.768, "b": 15.988, "c": 6.774}, "sites": [["Ca", "4c", 0, 0.0943, 0.25], ["Ca", "4c", 0, 0.4029, 0.25], ["Ca", "8d", 0.25, 0.25, 0], ["Bi", "4c", 0, 0.8936, 0.25], ["N", "4c", 0, 0.2515, 0.25], ["Te", "4c", 0, 0.6067, 0.25]], "relaxed_in": "r²SCAN+rVV10", "starting_structure": "a calculated one from the Alexandria database"}, "values": {"conductivity_W_per_m_K": 1.7, "conductivity_by_axis_W_per_m_K": {"a": 2.0, "b": 1.2, "c": 2.0}, "isotopically_pure_conductivity_W_per_m_K": 1.7, "conductivity_in_100_nm_grains_W_per_m_K": 1.3, "conductivity_by_axis_within_one_100_nm_grain_W_per_m_K": {"a": 1.5, "b": 0.72, "c": 1.5}, "frequency_below_which_heat_is_carried_in_100_nm_grains_cm-1": {"50%": 48, "90%": 285}, "percent_of_heat_by_the_lowest_three_branches_in_100_nm_grains": 68, "lattice_thermal_diffusivity_mm2_per_s": 1.1, "isochoric_heat_capacity_MJ_per_m3_K": 1.55, "heat_carriers": {"median_free_path_nm": 23, "median_speed_km_per_s": 2.2, "median_lifetime_ps": 9.0, "percent_of_heat_capacity_that_carries_half_the_heat": 0.67}, "frequency_below_which_heat_is_carried_cm-1": {"50%": 37, "90%": 224}, "percent_of_heat_by_frequency_cm-1": {"0 to 50": 65, "50 to 100": 15, "100 to 150": 5, "150 to 200": 4, "200 to 250": 3, "250 to 300": 2, "300 to 350": 2, "over 350": 4}, "percent_of_heat_by_branch": {"1": 34, "2": 23, "3": 20, "4": 1, "5": 1, "6": 0, "7 to 42": 21}, "modes_that_carry_the_most_heat": [{"branch": 2, "at": "q = (0, 1/3, 0)", "equivalent_wavevectors": 2, "frequency_cm-1": 15, "speed_km_per_s": 2.0, "lifetime_ps": 130, "percent_of_heat": 3.6}, {"branch": 1, "at": "q = (0, 1/3, 0)", "equivalent_wavevectors": 2, "frequency_cm-1": 15, "speed_km_per_s": 2.0, "lifetime_ps": 130, "percent_of_heat": 3.5}, {"branch": 1, "at": "q = (1/9, 0, 0)", "equivalent_wavevectors": 2, "frequency_cm-1": 12, "speed_km_per_s": 2.2, "lifetime_ps": 140, "percent_of_heat": 3.4}, {"branch": 3, "at": "q = (1/9, 1/3, 1/9)", "equivalent_wavevectors": 8, "frequency_cm-1": 42, "speed_km_per_s": 3.5, "lifetime_ps": 15, "percent_of_heat": 3.2}, {"branch": 1, "at": "q = (0, 0, 1/9)", "equivalent_wavevectors": 2, "frequency_cm-1": 12, "speed_km_per_s": 2.2, "lifetime_ps": 120, "percent_of_heat": 3.0}, {"branch": 1, "at": "q = (1/9, 0, 1/9)", "equivalent_wavevectors": 4, "frequency_cm-1": 18, "speed_km_per_s": 2.3, "lifetime_ps": 58, "percent_of_heat": 2.8}, {"branch": 1, "at": "q = (0, 1/3, 1/9)", "equivalent_wavevectors": 4, "frequency_cm-1": 22, "speed_km_per_s": 2.5, "lifetime_ps": 40, "percent_of_heat": 2.7}, {"branch": 1, "at": "q = (1/9, 1/3, 0)", "equivalent_wavevectors": 4, "frequency_cm-1": 22, "speed_km_per_s": 2.5, "lifetime_ps": 38, "percent_of_heat": 2.6}], "heat_capacity_weighted_anharmonic_linewidth_percent_of_frequency": 5.1, "cubic_forces_at_classical_thermal_displacements_percent_of_harmonic": 22, "four_phonon_percent_of_heat_carrying_phonons_scattering": 11, "tunnelling_percent_of_conductivity": 12}, "ground_state": {"method": "r²SCAN+rVV10", "program": "dft", "energy_above_hull_meV_per_atom": 28, "magnetic_order": "none"}, "notes_on_the_results": {"notes": ["The conductivity would be 13% higher without four-phonon scattering, and 1% lower in the relaxation-time approximation.", "Our own correction for the longest sound waves, which phono3py's mesh samples poorly, gives 14% of the conductivity.", "The grains' walls are taken to scatter every phonon. The conductivity in grains includes 0.20 W/(m K) of tunnelling, which was calculated again with the walls' scattering added to the modes' widths. The values by axis within one grain include tunnelling.", "Tunnelling isn't calculated again for the mean values without four-phonon scattering and with one isotope of each element, but is held at 0.20 W/(m K).", "By the fitted force constants, the lowest optical mode at Γ is 65 cm⁻¹, moving the atoms mostly along a, with 90% of its kinetic energy on Bi; and the lowest mode of the waves that double the cell, at the zone-boundary point q = (1, 0, 0) ≡ (0, 1, 0), is 31 cm⁻¹, moving the atoms mostly along a, with 49% of its kinetic energy on Bi, 28% on Ca (15% on Ca3) and 21% on Te. Under 40 cm⁻¹ the fit can be off by tens of cm⁻¹, and can hide a weak instability. A mode can be low because its atoms are heavy, so these shares needn't show which atom is held most loosely.", "At 600 K its phonons are strongly damped. Heat then also shifts their frequencies, which is left out, and can change the value by a third or more.", "A separate calculation of its harmonic spectrum, by frozen waves, found no imaginary mode at its own wavevectors."]}, "run_times": {"this_property": ["Drawing of randomly displaced supercells: 2 s on 4 vCPUs (AMD EPYC).", "r²SCAN+rVV10 single point, 104 runs: from 9 s (42 atoms, 6 k-points) to 55 s (70 atoms, 12 k-points) on 16 vCPUs, summing to 39 min.", "r²SCAN DFPT permittivity and Born charges with their ground state (14 atoms, 72 k-points, further k-points of its own for the field's response): 78 s on 16 vCPUs (AMD EPYC).", "phono3py and FourPhonon, phonon Boltzmann transport with three-phonon scattering and randomly sampled four-phonon processes, after a fit of force constants to given forces (14 atoms, 486 three-phonon q-points): 3.6 min on 16 vCPUs (AMD EPYC).", "Together these used 12 vCPU-hours."]}}